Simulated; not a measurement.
{"property": "core-level binding energies and their shifts (XPS)", "surface": "bare Ta(110)", "species": "What this step leaves on the surface.", "step": "Dissociative adsorption, on bare Ta(110): GaMe₃ dissociates at its bond to Me", "equation": "GaMe₃ → GaMe₂* + Me*", "notation": "A star marks what is bound to the surface. Me is methyl.", "molecules": ["GaMe₃, trimethylgallium (TMGa)"], "structure_from": "r²SCAN+rVV10 in our DFT code relaxed it, after a search with a learned potential. In that functional the step's energy is -3.23 eV, where a negative one is downhill. That doesn't show that the step occurs, and the product may have lower forms.", "series": ["Core levels after a step on several surfaces: GaMe₃ dissociates at its bond to Me, changing the surface", "Core levels after a step on bare Ta(110): MMe₃ dissociates at its bond to Me, changing the central atom M"], "slab": "The slab was cut from the bulk crystal, with 4 atomic layers. The lowest 2 are held at the bulk's places. Here its cell has 64 Ta, Ga, 3 C and 9 H in all, on 1.23 nm², which makes 0.81 of the added species per nm².", "definition": "A binding energy is the energy that takes one electron out of that atom's core shell, with the other electrons relaxed and the nuclei held, as in the main line of an X-ray photoelectron spectrum (XPS). It counts from the Fermi level. For a shift from a gas, the clean face's work function is added. A shift is this line less the other, so that a positive one is a higher binding energy. Its initial-state part is the change in the depth of the shell's Kohn–Sham level without a hole, and its final-state part is the rest, which is negative where the hole is better screened. Satellites, multiplets and vibrations are left out.", "method": "Plane-wave PAW DFT in VASP 6.6.1, in r²SCAN, RPBE and PBEsol, all on that one structure, with a cutoff of 450 eV, real-space projectors, Gaussian smearing of 0.15 eV, a shifted 3×3 mesh, and the Coulomb kernel cut off across the vacuum. The PAW files are Ta_pv, Ga_d, C and H. Each energy is the difference of two self-consistent total energies, with and without the hole (ΔSCF). The hole is spherical and has no spin, and the rest of the core is frozen. The runs have no spin. The electron goes to the Fermi level. Our own classical correction, for a charge and its mirror image with the calculated dipole, takes out the repulsion of the hole's periodic images. Charges are Bader's, from critic2, and count the hole's own. They're only a rough guide to a shift, since a hole makes its atom's basin swell, and the border between two atoms of one element moves easily. So a species' gain of Bader electrons overstates what the hole draws from the slab, most of all where its atom is bonded to the surface. A bond here is a distance within about 0.4 Å of the sum of two covalent radii.", "scale": "The calculation gives only differences, so each functional is made to match one measured line of each element, which no shift depends on: Ga 2p3/2 at 1116.4 eV from the Fermi level in gallium (as given by the X-Ray Data Booklet); C 1s at 290.84 eV in CH4 gas (as given by Wang and Chong, 2025); Ta 4f7/2 at 21.6 eV from the Fermi level in tantalum (as given by the X-Ray Data Booklet).", "known_errors": "Our lab check was on faces of metals, clean and with atoms or small molecules. r²SCAN missed 19 measured shifts of the substrate's own top atoms by 0.07 eV on average, or 20% of their mean size (RPBE by 0.06 eV and PBEsol by 0.06 eV), and by 0.1 at most, and had the right sign in 15 of the 15 of 0.2 eV or more. It missed 34 binding energies by 0.20 eV on average, or 0.05% (RPBE by 0.26 eV and PBEsol by 0.27 eV), and by 0.7 at most. In a change of those from one species or surface to another it missed by 0.29 eV, or 23% of the changes' mean size. That met our own marks. It had no case like this one, with such a species on this sort of substrate, so these values' errors may be larger. The scale of Ga is set in a metallic crystal, and carries over to other materials less well. On such scales r²SCAN's binding energies of gases were off from measurements by -0.1 to +0.1 eV for Sn, -1.2 to -0.3 eV for Ti, -1.1 to -0.3 eV for Cr, +0.3 to +0.4 eV for Fe and +0.2 to +0.9 eV for Co (at most 0.3%), and no other element was tested. A distance between such a line and another element's has that error too, and shifts between like compounds should be surer. On the molecules by which we chose the PAW files, r²SCAN's shifts differed on average from those of all-electron PySCF, whose whole core relaxes, by 0.04 eV for Ga (2%; 4 molecules; 0.29 eV in the final-state part alone), 0.05 eV for C (1%; 10 molecules; 0.03 eV in the final-state part alone) and 0.19 eV for Ta (6%; 3 molecules; 0.07 eV in the final-state part alone). In tests on Al, Cu or Ru, a line moved by 0.02 eV on average and 0.07 at most with the holes twice as far apart, at the same coverage (6 holes, in PBEsol); by 0.01 eV on average and 0.02 at most with a finer k-mesh (6 holes, in PBEsol); by 0.04 eV on average and 0.14 at most with a cutoff of 600 eV and exact projectors (6 holes, in r²SCAN). At the top of a tall species the holes' distance moved one by 0.11 eV. No thicker slab of a metal was tested. No shift of a surface species from a free molecule was checked against measurements, and such a one also has the error of the face's vacuum level. The lines are for this coverage, and include the field of the species in the other cells. In three PBEsol tests outside metals, a quarter of the coverage moved a line by 0.14 to 0.37 eV, or 14 to 27% of the species' change to the vacuum level. A line also depends on its structure: bonds 0.02 Å shorter moved one molecule's Hf 4f by 0.22 eV.", "substrate": {"about": "Its own lines are of a hole in a supercell of 64 atoms of the bulk crystal, at the slab's calculated lattice. The scales' crystals have lattices of their own, so even a pure metal's line can differ a little from the one that sets its scale.", "binding_energy_eV": {"Ta 4f7/2": {"r²SCAN": 21.57, "RPBE": 21.57, "PBEsol": 21.57}}, "clean_face's_work_function_eV": {"r²SCAN": 4.89, "RPBE": 4.66, "PBEsol": 4.88}, "work_function_with_the_species_in_r²SCAN_eV": 4.25}, "lines": [{"line": "Ga 2p3/2", "atom": "Ga1", "which_is": "Ga in C2H6Ga, bonded to 2 C, and to 4 Ta of the surface", "atoms_like_it_with_itself": 1, "bond_lengths_ang": {"C": [1.96, 2.11], "surface Ta": [2.65, 2.69, 3.16, 3.25]}, "height_over_the_clean_face's_outermost_heavy_atom_ang": 2.2, "binding_energy_eV": {"r²SCAN": 1116.14, "RPBE": 1116.16, "PBEsol": 1116.15}, "shifts": [{"from": "free GaMe3's Ga bonded to 3 C", "eV": {"r²SCAN": -2.13, "RPBE": -2.19, "PBEsol": -2.04}, "initial-state_part_in_r²SCAN_eV": 1.2, "final-state_part_in_r²SCAN_eV": -3.33}], "in_r²SCAN": {"bader_charge_without_and_with_the_hole_e": [0.33, 0.2], "species'_gain_of_bader_electrons_with_the_hole": 1.04, "correction_for_the_hole's_images_already_included_eV": -0.01}}, {"line": "C 1s", "atom": "C2", "which_is": "C in CH3, bonded to 3 H, and to 3 Ta of the surface", "atoms_like_it_with_itself": 1, "bond_lengths_ang": {"H": [1.11, 1.11, 1.12], "surface Ta": [2.39, 2.45, 2.45]}, "height_over_the_clean_face's_outermost_heavy_atom_ang": 1.7, "binding_energy_eV": {"r²SCAN": 284.22, "RPBE": 284.26, "PBEsol": 284.32}, "shifts": [{"from": "free GaMe3's C bonded to 3 H and Ga", "eV": {"r²SCAN": -0.47, "RPBE": -0.63, "PBEsol": -0.48}, "initial-state_part_in_r²SCAN_eV": 2.52, "final-state_part_in_r²SCAN_eV": -2.99}], "in_r²SCAN": {"bader_charge_without_and_with_the_hole_e": [-0.67, -1.35], "species'_gain_of_bader_electrons_with_the_hole": 0.58, "correction_for_the_hole's_images_already_included_eV": 0.0}}, {"line": "C 1s", "atom": "C3", "which_is": "C in C2H6Ga, bonded to 3 H and Ga, and to Ta of the surface", "atoms_like_it_with_itself": 1, "bond_lengths_ang": {"H": [1.09, 1.09, 1.13], "Ga": [2.11], "surface Ta": [2.42]}, "height_over_the_clean_face's_outermost_heavy_atom_ang": 2.7, "binding_energy_eV": {"r²SCAN": 283.62, "RPBE": 283.68, "PBEsol": 283.73}, "shifts": [{"from": "free GaMe3's C bonded to 3 H and Ga", "eV": {"r²SCAN": -1.06, "RPBE": -1.22, "PBEsol": -1.06}, "initial-state_part_in_r²SCAN_eV": 1.91, "final-state_part_in_r²SCAN_eV": -2.97}], "in_r²SCAN": {"bader_charge_without_and_with_the_hole_e": [-0.54, -1.27], "species'_gain_of_bader_electrons_with_the_hole": 0.67, "correction_for_the_hole's_images_already_included_eV": -0.01}}, {"line": "C 1s", "atom": "C4", "which_is": "C in C2H6Ga, bonded to 3 H and Ga", "atoms_like_it_with_itself": 1, "bond_lengths_ang": {"H": [1.09, 1.09, 1.09], "Ga": [1.96]}, "height_over_the_clean_face's_outermost_heavy_atom_ang": 4.0, "binding_energy_eV": {"r²SCAN": 283.54, "RPBE": 283.65, "PBEsol": 283.67}, "shifts": [{"from": "free GaMe3's C bonded to 3 H and Ga", "eV": {"r²SCAN": -1.15, "RPBE": -1.24, "PBEsol": -1.12}, "initial-state_part_in_r²SCAN_eV": 1.01, "final-state_part_in_r²SCAN_eV": -2.16}], "in_r²SCAN": {"bader_charge_without_and_with_the_hole_e": [-0.37, -1.2], "species'_gain_of_bader_electrons_with_the_hole": 0.68, "correction_for_the_hole's_images_already_included_eV": -0.1}}, {"line": "Ta 4f7/2", "atom": "Ta5", "which_is": "surface Ta bonded to H and 10 Ta, and to C and Ga of the species", "atoms_like_it_with_itself": 1, "bond_lengths_ang": {"H": [2.16], "Ta": "2.81 to 3.45", "species C": [2.42], "species Ga": [2.65]}, "height_over_the_clean_face's_outermost_heavy_atom_ang": 0.3, "binding_energy_eV": {"r²SCAN": 22.3, "RPBE": 22.25, "PBEsol": 22.25}, "shifts": [{"from": "the substrate's own line", "eV": {"r²SCAN": 0.74, "RPBE": 0.68, "PBEsol": 0.68}, "initial-state_part_in_r²SCAN_eV": 0.79, "final-state_part_in_r²SCAN_eV": -0.05}], "in_r²SCAN": {"bader_charge_without_and_with_the_hole_e": [0.27, -0.45], "correction_for_the_hole's_images_already_included_eV": 0.0}}, {"line": "Ta 4f7/2", "atom": "Ta6", "which_is": "surface Ta bonded to H and 10 Ta, and to C of the species", "atoms_like_it_with_itself": 2, "bond_lengths_ang": {"H": [2.31], "Ta": "2.77 to 3.35", "species C": [2.39]}, "height_over_the_clean_face's_outermost_heavy_atom_ang": 0.0, "binding_energy_eV": {"r²SCAN": 21.9, "RPBE": 21.88, "PBEsol": 21.88}, "shifts": [{"from": "the substrate's own line", "eV": {"r²SCAN": 0.33, "RPBE": 0.31, "PBEsol": 0.32}, "initial-state_part_in_r²SCAN_eV": 0.44, "final-state_part_in_r²SCAN_eV": -0.11}], "in_r²SCAN": {"bader_charge_without_and_with_the_hole_e": [0.17, -0.54], "range_of_the_like_atoms'_initial-state_shifts_from_this_one_eV": [0.0, 0.17], "correction_for_the_hole's_images_already_included_eV": 0.0}}, {"line": "Ta 4f7/2", "atom": "Ta7", "which_is": "surface Ta bonded to 10 Ta, and to Ga of the species", "atoms_like_it_with_itself": 3, "bond_lengths_ang": {"Ta": "2.78 to 3.33", "species Ga": [3.25]}, "height_over_the_clean_face's_outermost_heavy_atom_ang": 0.0, "binding_energy_eV": {"r²SCAN": 21.97, "RPBE": 21.94, "PBEsol": 21.95}, "shifts": [{"from": "the substrate's own line", "eV": {"r²SCAN": 0.4, "RPBE": 0.37, "PBEsol": 0.38}, "initial-state_part_in_r²SCAN_eV": 0.52, "final-state_part_in_r²SCAN_eV": -0.12}], "in_r²SCAN": {"bader_charge_without_and_with_the_hole_e": [-0.05, -0.76], "range_of_the_like_atoms'_initial-state_shifts_from_this_one_eV": [-0.14, 0.03], "correction_for_the_hole's_images_already_included_eV": 0.0}}, {"line": "Ta 4f7/2", "atom": "Ta8", "which_is": "surface Ta bonded to 10 Ta, and to C of the species", "atoms_like_it_with_itself": 1, "bond_lengths_ang": {"Ta": "2.80 to 3.28", "species C": [2.45]}, "height_over_the_clean_face's_outermost_heavy_atom_ang": 0.0, "binding_energy_eV": {"r²SCAN": 22.06, "RPBE": 22.02, "PBEsol": 22.03}, "shifts": [{"from": "the substrate's own line", "eV": {"r²SCAN": 0.49, "RPBE": 0.46, "PBEsol": 0.46}, "initial-state_part_in_r²SCAN_eV": 0.6, "final-state_part_in_r²SCAN_eV": -0.11}], "in_r²SCAN": {"bader_charge_without_and_with_the_hole_e": [0.13, -0.56], "correction_for_the_hole's_images_already_included_eV": 0.0}}], "agreement_of_the_functionals": {"shifts_whose_sign_they_agree_on": 8, "shifts_whose_sign_they_disagree_on": 0, "their_mean_span": "0.09 eV, or 11% of the shifts' mean size"}, "clean_face's_top_atoms'_binding_energies_in_r²SCAN_eV": ["Ta bonded to 10 Ta, 0.0 Å deep: 21.91", "Ta bonded to 14 Ta, 2.2 Å deep: 21.58"], "structure": {"about": "In Å, with z along the outward normal. The atoms with lines are numbered, and the rest of the species and the slab's nearest atoms follow.", "cell_ang": [[11.41, 0.0, 0.0], [-3.803, 10.757, 0.0], [0.0, 0.0, 22.0]], "atoms": ["Ga1 0.00 0.00 0.00", "C2 -4.18 -3.30 -0.51", "C3 -1.03 -1.77 0.49", "C4 0.47 0.73 1.76", "Ta5 -0.96 -1.55 -1.92", "Ta6 -2.85 -4.29 -2.23", "Ta7 1.83 -1.52 -2.22", "Ta8 -5.73 -4.23 -2.17", "H -5.10 -3.68 0.00", "H -4.10 -2.27 -0.07", "H -3.37 -3.87 -0.02", "H -0.29 -2.21 1.16", "H -1.36 -2.66 -0.12", "H -1.90 -1.45 1.06", "H 1.11 0.02 2.29", "H 1.00 1.68 1.65", "H -0.44 0.89 2.33", "Ta -3.90 -1.55 -2.20", "Ta 0.94 1.18 -2.23", "Ta -1.93 -2.89 -4.43", "Ta 0.91 -2.89 -4.45", "Ta -3.84 -5.59 -4.48", "Ta 2.82 -0.19 -4.46", "Ta -4.79 -2.90 -4.44", "Ta -1.92 -6.94 -2.21", "Ta -8.55 -4.25 -2.21", "Ta -6.69 -5.58 -4.47", "Ta 4.67 -1.51 -2.23", "Ta -0.01 -4.27 -2.24", "Ta -1.93 1.14 -2.22", "Ta -4.77 -6.94 -2.25", "Ta -0.04 -0.20 -4.43", "Ta -0.98 -5.59 -4.47", "Ta 3.76 -2.89 -4.45", "Ta -7.64 -6.89 -2.22", "Ta 3.78 1.17 -2.21", "Ta -2.89 -0.20 -4.45"]}, "run_times": ["the ground state of a slab in VASP, in PBEsol and then RPBE and then r²SCAN (77 atoms): 2,089 s on 16 vCPUs (Intel Xeon).", "a core hole of a slab in VASP, in PBEsol and then RPBE and then r²SCAN, 8 runs (77 atoms): 1,527 to 3,628 s each on 16 vCPUs (AMD EPYC, Intel Xeon)."]}